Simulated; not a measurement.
{"formula": "Ba2CaMoO6", "space_group": "Fm-3m", "property": "large polarons", "method": {"name": "r²SCAN, by Fröhlich's model and Feynman's solution of it, from the band masses, the Born charges and the vibrations at Γ", "program": "dft", "known_error": "In our tests on six simple semiconductors and halides, the electrons' coupling lay within 20% of the value that follows from measurements in five (listed by Devreese, arXiv:cond-mat/0004497) and was half of it in CuCl (whose measured phonon we took from memory), and holes, edges of d or f bands and compounds of Pb, Bi or Po weren't tested."}, "notes": ["Masses are in electron masses, at the polar phonons' energy from each band edge, and α is the Fröhlich coupling. The model leaves out short-range forces, which can trap a carrier whatever its α.", "The remaining notes are on the crystal's structure and ground state.", "The gap in r²SCAN is typically 20 to 30% too narrow, by our tests."], "caution": "Some of these results are doubtful; see the notes after them.", "structure": {"cell": {"a": 8.391}, "sites": [["Ba", "8c", 0.25, 0.25, 0.25], ["Ca", "4a", 0, 0, 0], ["Mo", "4b", 0.5, 0.5, 0.5], ["O", "24e", 0.2712, 0, 0]], "relaxed_in": "r²SCAN", "starting_structure": "a measured one from the Crystallography Open Database"}, "values": {"electron_frohlich_coupling": null, "electron_polaron_binding_meV": null, "electron_polaron_mass_m_e": null, "hole_frohlich_coupling": null, "hole_polaron_binding_meV": null, "hole_polaron_mass_m_e": null, "mean_longitudinal_polar_phonon_meV": null}, "ground_state": {"method": "r²SCAN", "program": "dft", "energy_above_hull_meV_per_atom": 0, "magnetic_order": "none"}, "notes_on_the_results": {"notes": ["A vibration at Γ is imaginary, at 77i cm⁻¹, so the crystal would distort. That vibration's kinetic energy is 100% O.", "ε∞ is 4.44. What follows is for the undistorted crystal, and leaves out any vibration that stays imaginary with the long wave's own field. By the others, 1/ε∞ − 1/ε₀, as a mean over directions, is 0.198. The longitudinal polar modes that screen most lie between 17 and 91 meV. One mean stands for them only roughly. Of all this, only ε∞ counts as a value.", "Electrons, at X: the conductivity mass is 0.92, and α uses ⟨√m⟩² = 1.0. Summed over the polar modes, α is 3.15, and with a mean phonon of 59 meV the length √(ħ/2mω) is 8.0 Å. The polaron is bound by 194 meV, and its mass is 2.0. With the band's anisotropy, the coupling is taken to add to the polaron's mass as α = 3.51 would in a round band. By direction and band, the masses run from about 0.69 to 2.6 or more, so one mass stands for them only roughly. None of these numbers for the electrons counts as a value, since the crystal would distort.", "Holes, at Γ: the conductivity mass is 2.3, and α uses ⟨√m⟩² = 2.5, over 3 bands. Summed over the polar modes, α is 4.95, and with a mean phonon of 59 meV the length √(ħ/2mω) is 5.1 Å. The polaron is bound by 314 meV, and its mass is 11. The bands' mixing, which is left out, would make the polaron heavier. By direction and band, the masses run from about 1.3 to 16 or more, so one mass stands for them only roughly. So heavy a carrier, with so short a length, may really be a small polaron, which this model doesn't describe. None of these numbers for the holes counts as a value, since the crystal would distort."]}, "run_times": {"this_property": ["r²SCAN DFPT Γ-point phonons, permittivity and Born charges with their ground state (10 atoms, 5×5×5 k-mesh, 6×6×6 k-mesh for the field's response in a reduced basis): 76 s on 16 vCPUs (AMD EPYC).", "r²SCAN single point with band energies, 2 runs (10 atoms, 4×4×4 k-mesh): 5 s (bands at 56 k-points) and 5 s (bands at 49 k-points) on 4 vCPUs (AMD EPYC).", "Together these used 21 vCPU-minutes."]}}